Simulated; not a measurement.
{"formula": "NbS2", "space_group": "R3m", "property": "core-level shift in X-ray photoemission", "of": {"line": "Nb 3d", "reference": "niobium, in space group 229"}, "method": {"name": "r²SCAN without spin–orbit coupling, with a core electron taken out of one atom in a supercell of 60 atoms, and the valence electrons relaxed (ΔSCF). Our own script subtracts the reference crystal's result", "program": "VASP 6.6.1, with our DFT code and pydefect 0.10.1 for a charged supercell's images", "known_error": "Our only tests on magnets were ten lines of Fe, Co, Ni, NiO, Co₃Sn₂S₂, CuBi₂O₄ and VN (to which r²SCAN gives moments), of which divalent Cu's lay 1.5 eV below the measured one, and the others from 0.7 below to 0.4 above, while in ionic oxides without moments most lines were about 1 eV too high."}, "notes": ["The hole leaves the supercell charged. The screening part includes a correction of +0.14 eV for its periodic images, with the electrons' permittivity of 7.8 to 20.3 that our DFT code gives in PBEsol+U.", "Counted from the valence band's top, as the known error's measurements of such crystals are too, a shift tells as much of that top as of the atom's charge. Counted from the Fermi level, as most spectra are, the line would lie higher by up to that top's real distance from the conduction band. The top is r²SCAN's, whose error differs between kinds of state, so a small shift between two crystals with unlike tops may be the functional's.", "A positive shift is a higher binding energy than the reference's. The initial-state part is from the level's depth in the ground state, and the screening part is positive where the hole is screened less well than in the reference. Satellites, vibrations and surfaces are left out.", "The level's depth is from the crystal's own cell, and the screening part from two runs of the supercell with the same settings, with the hole and without. There the hole's atom is a species of its own, and the others may have softer PAW files.", "The reference was calculated at its measured structure.", "The remaining notes are on the crystal's structure and ground state.", "r²SCAN+rVV10 can choose the wrong magnetic order, or give one to a crystal that really has none."], "caution": "The crystal's structure or ground state is in some doubt; see the notes after the results.", "structure": {"cell": {"a": 3.34, "c": 18.383}, "sites": [["Nb", "3a", 0, 0, 0], ["S", "3a", 0, 0, 0.2487], ["S", "3a", 0, 0, 0.4183]], "relaxed_in": "r²SCAN+rVV10", "starting_structure": "a calculated one from the Materials Project"}, "values": {"binding_energy_from_the_valence_band_top_eV": 203.6, "binding_energy_shift_eV": 1.3, "initial_state_part_eV": 1.11, "screening_part_eV": 0.19, "counted_from": "the valence band's top", "reference_counted_from": "the Fermi level"}, "ground_state": {"method": "r²SCAN+rVV10", "program": "our DFT code", "energy_above_hull_meV_per_atom": 0, "magnetic_order": "antiferromagnetic"}, "notes_on_the_results": {"notes": ["The spins were started in the crystal's antiferromagnetic order. The reference, niobium, is calculated with no moments allowed, so any shift includes what the moments themselves do. The calculated moment on Nb, if it is real, would split the line into a multiplet. That is left out, since the level is averaged over both spins, so a spectrum's tallest peak may lie elsewhere.", "The remaining notes are on the crystal's structure and ground state.", "In its magnetic order, a distortion shifts atoms by up to 0.01 Å, which is averaged out in the structure that is given.", "Calculated moments can open a gap as narrow as this crystal's in one that is really a metal, as r²SCAN's do in TaSe₂, though a real gap may also be wider."]}, "run_times": {"this_property": ["Our DFT code, PBEsol+U DFPT permittivity and Born charges with their ground state (12 atoms, 144 k-points, 192-point k-mesh for the field's response in a reduced basis, spin-polarised): 5.8 min on 16 vCPUs (AMD EPYC).", "pydefect, image-charge correction: 2 s on 4 vCPUs (AMD EPYC).", "Its runs, timed or not, include those on its reference."]}}